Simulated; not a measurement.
{"formula": "SrIn2Se4", "space_group": "Fddd", "property": "doping limits", "method": {"name": "r²SCAN+rVV10 supercells of the charged native defects, at one k-point, corrected for their size, and set against HSE06's band edges", "program": "VASP 6.6.1, with our DFT code for the band edges and the permittivity, and pydefect 0.10.1 for the correction", "known_error": "Where two crystals' limits differed by 0.75 eV or more, the one with the lower value had reached the higher measured carrier density in 26 of 26 p-type pairs, mostly against three oxides, and 36 of 47 n-type ones, and in wide gaps the limits can be too hopeful by 0.7 eV or more."}, "notes": ["The limits are from vacancies of Sr, In and Se; interstitial Sr, In and Se; the antisites Se on Sr, Se on In, Sr on Se, In on Se, In on Sr and Sr on In. Of the sites of Se, only three were calculated. Net charges are in brackets, with any spin. With its electrons paired, each is taken at its usual charges, or, if it has none, at growing charges of both signs, up to one that is too great for it, and beyond 4 only as far as its ions' full charges lead. Unpaired electrons are tried where one of those states has a level for them. A listed state needn't be the defect's stable one anywhere in the gap, and at a high charge may include carriers that the host traps beside it. The supercell has 56 atoms, and its images lie 12.9 Å apart. There, at one mean-value k-point, away from Γ, VASP relaxed 140 defect structures with PBEsol, and then, with r²SCAN+rVV10, each defect's best at each charge that it held. A relaxation stops, often at its first step in the second functional, once it is predicted to gain under 4 meV more in the first or 8 meV in the second, and that gain is counted. One that runs out of steps may have up to 50 meV left. The size correction (after Kumagai and Oba) uses a static permittivity of 8.7 to 11.7 by axis.", "A limit is the Fermi level at which the first of these native defects costs nothing, and says nothing of whether a dopant dissolves or is shallow.", "The remaining notes are on the crystal's structure and ground state.", "The gap in r²SCAN+rVV10 is typically 20 to 30% too narrow, by our tests."], "values": {"host_band_gap_eV": 2.55, "p_type_limit_above_valence_band_eV": 0.19, "n_type_limit_below_conduction_band_eV": 0.01, "growth_for_these_limits": "the best for each doping"}, "structure": {"origin_choice": 2, "cell": {"a": 13.551, "b": 21.907, "c": 21.977}, "sites": [["Sr", "8a", 0.125, 0.125, 0.125], ["Sr", "8b", 0.125, 0.125, 0.625], ["Sr", "16f", 0.125, 0.3722, 0.125], ["In", "32h", 0.0883, 0.0001, 0.9458], ["In", "32h", 0.1248, 0.2506, 0.4888], ["Se", "32h", 0.0014, 0.0901, 0.4999], ["Se", "32h", 0.0012, 0.3409, 0.2498], ["Se", "32h", 0.0094, 0.0014, 0.1577], ["Se", "32h", 0.0178, 0.2514, 0.5889]], "relaxed_in": "r²SCAN+rVV10", "starting_structure": "a calculated one from the Materials Project"}, "ground_state": {"method": "r²SCAN+rVV10", "program": "our DFT code", "energy_above_hull_meV_per_atom": 0, "magnetic_order": "none"}, "notes_on_the_results": {"notes": ["Aligned by the mean electrostatic potential, HSE06's valence-band top lies 0.26 eV below r²SCAN+rVV10's, and its conduction-band bottom 0.16 eV above r²SCAN+rVV10's, whose gap is 2.13 eV with the supercell's settings. The chemical potentials are bounded by the crystal's competing phases, calculated in our DFT code with r²SCAN+rVV10 at 0 K. Any lower form of its own formula is ignored.", "p-type limit: 0.19 eV, counted from the valence-band top into the gap. With the Fermi level there, interstitial Sr (2+) costs nothing. The mean of this limit and that from DD-RSH-CAM's edge is too near zero to tell whether p-type doping is hindered. This is in the growth that favours p-type doping most, with chemical potentials, counted from the elements at 0 K, of −5.07 eV for Sr, −1.68 eV for In and 0.00 eV for Se, in equilibrium with elemental Se and solid In₂Se₃ (structure by analogy). The limit depends on how stable solid In₂Se₃ really is, for which only a predicted structure was used.", "In that growth, with the Fermi level at the valence-band top, the formation energies, in the order in which the donors would pin it, are −0.38 eV for interstitial Sr (2+), −0.13 eV for interstitial In (3+), 0.36 eV for Se on In (3+), 0.26 eV for interstitial In (2+, spin 1/2), 0.29 eV for the Se vacancy (2+), 0.98 eV for Sr on Se (4+), 0.51 eV for Se on In (2+, spin 1/2), 1.70 eV for In on Se (5+), 0.37 eV for In on Sr (+), 1.67 eV for In on Se (4+, spin 1/2), 1.44 eV for In on Se (3+), 1.04 eV for Se on Sr (2+), 0.59 eV for interstitial In (+), 0.59 eV for Se on In (+), 2.34 eV for Sr on Se (3+, spin 1/2), 2.17 eV for In on Se (2+, spin 1/2), 1.29 eV for Se on Sr (+, spin 1/2), 3.43 eV for Sr on Se (2+), 2.14 eV for the Se vacancy (+, spin 1/2), 2.86 eV for In on Se (+) and 4.95 eV for Sr on Se (+, spin 1/2). Where a defect costs more at a greater charge, by these energies it never takes that charge with the Fermi level in the gap. Interstitial Sr (2+) has 8 Se at 3.18 to 3.37 Å, 4 In at 3.48 to 3.78 Å and 2 Sr at 3.80 Å.", "n-type limit: 0.01 eV, counted from the conduction-band bottom into the gap. With the Fermi level there, the Sr vacancy (2−) costs nothing. The mean of this limit and that from DD-RSH-CAM's edge is too near zero to tell whether n-type doping is hindered. This is in the growth that favours n-type doping most, with chemical potentials, counted from the elements at 0 K, of −3.73 eV for Sr, −0.26 eV for In and −1.05 eV for Se, in equilibrium with solid SrSe from the Materials Project and solid InSe from the Materials Project.", "In that growth, with the Fermi level at the conduction-band bottom, the formation energies, in the order in which the acceptors would pin it, are −0.02 eV for the Sr vacancy (2−), 0.09 eV for In on Sr (−), 0.23 eV for interstitial Se (2−), 0.53 eV for the In vacancy (3−), 0.89 eV for the Se vacancy (2−), 0.60 eV for Sr on In (−), 1.50 eV for the In vacancy (2−, spin 1/2), 0.94 eV for the Se vacancy (−, spin 1/2), 1.98 eV for Se on Sr (2−), 4.01 eV for Se on Sr (4−), 3.10 eV for Se on Sr (3−, spin 1/2), 1.26 eV for interstitial Se (−, spin 1/2), 5.41 eV for Sr on Se (4−), 3.25 eV for Sr on Se (2−), 5.26 eV for Sr on Se (3−, spin 1/2), 1.97 eV for In on Se (−), 2.05 eV for the Sr vacancy (−, spin 1/2) and 2.96 eV for Se on Sr (−, spin 1/2). Where a defect costs more at a greater charge, by these energies it never takes that charge with the Fermi level in the gap. Around the Sr vacancy (2−), its 8 nearest Se (at first 3.23 to 3.31 Å away) move about 0.05 Å outwards.", "HSE06 often falls short in a gap this wide. DD-RSH-CAM, a hybrid whose exact exchange follows the crystal's screening in r²SCAN, puts the band edges 3.0 eV apart, by our DFT code and without spin–orbit coupling. With its edges in place of HSE06's, the same defects would give a p-type limit of 0.39 eV and an n-type limit of 0.28 eV. In our tests on four oxides and nitrides, published n-type limits lay within about 0.2 eV of DD-RSH-CAM's, and three p-type ones between the two hybrids'.", "Se on Sr (4+), Se on Sr (3+) and In on Sr (2+) are left out, since each doesn't hold that charge here, and takes electrons from the valence band or from distant atoms. Sr on Se (−), In on Se (3−) and In on Se (2−) are left out, since each doesn't hold that charge here, and gives electrons to the conduction band or to distant atoms. Whether a defect holds a charge was tested only in PBEsol or r²SCAN, so a state that is left out might be held with the Fermi level between r²SCAN's band edge and HSE06's. Both limits lie beyond r²SCAN's own band edges, so such a state could pin the Fermi level sooner. A hole or an electron in a wide orbital that is made of a band's own states is taken to move with that band's edge from r²SCAN to HSE06. The formation energies above include that change, which is 0.26 eV for the Sr vacancy (−, spin 1/2), 0.32 eV for Se on Sr (4−), 0.16 eV for Se on Sr (3−, spin 1/2) and 0.16 eV for Sr on Se (3−, spin 1/2)."]}, "run_times": {"this_property": ["Our DFT code, r²SCAN single point, 2 runs (56 atoms): 53 s (2×2×2 k-mesh) and 74 s (3×3×3 k-mesh) on 4 vCPUs (Intel Xeon 6975P-C).", "Our DFT code, r²SCAN single point with band energies, 3 runs (56 atoms): from 82 s (3×3×3 k-mesh, bands at 4 k-points) to 6.0 min (2×2×2 k-mesh, bands at 12 k-points) on 4 vCPUs, summing to 11 min.", "Our DFT code, HSE06 single point with band energies (56 atoms, 4 k-points, bands at 2 k-points): 10 min on 32 vCPUs (AMD EPYC).", "Our DFT code, r²SCAN DFPT Γ-point phonons, permittivity and Born charges with their ground state (56 atoms, 16 k-points, further k-points of its own for the field's response): 14 min on 16 vCPUs (AMD EPYC).", "pydefect, finite-size charge corrections, 179 runs: 2 to 3 s each on 4 vCPUs (Intel Xeon), summing to 6.0 min.", "Our DFT code, r²SCAN DFPT permittivity and Born charges with their ground state (56 atoms, 16 k-points, further k-points of its own for the field's response): 18 s on one H100 GPU.", "Our DFT code, RPA@r²SCAN dielectric matrix at one q-point with its ground state (56 atoms, 1 k-point, 6,804 empty bands, 100 eV screening cutoff): 13 min on 16 vCPUs (AMD EPYC).", "Our DFT code, DD-RSH-CAM single point (56 atoms, 4 k-points): 8.1 min on 32 vCPUs (AMD EPYC).", "Our DFT code, DD-RSH-CAM's screened stand-in single point with band energies (56 atoms, 4 k-points, bands at 2 k-points): 33 min on 32 vCPUs (Intel Xeon).", "Its runs, timed or not, include those on the perfect crystal, and any on an element, but not those behind its hull of competing phases."]}}